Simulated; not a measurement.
{"formula": "PdMo6Te6", "space_group": "C2", "property": "electric field gradients and quadrupole couplings", "method": {"name": "r²SCAN+rVV10", "program": "our DFT code", "known_error": "In our tests on 74 crystals, 83 quadrupole couplings of various elements lay typically 10% from the measured ones, and within 25% four times in five, though small ones can be far off."}, "notes": ["The gradients are for atoms at rest. Vzz is the tensor's principal value of largest size. A coupling is the size of eQVzz/h, for the isotope's tabulated quadrupole moment Q (Stone, IAEA, INDC(NDS)-0833, 2021). A site's number counts its element's sites in the structure's order.", "Spin–orbit coupling is left out, which can move the gradients at and beside Te. In our tests it moved some heavy elements' by next to nothing, and Bi's in Bi₂Se₃ by over half.", "The gradient at Pd is what is left of large parts that cancel. In our repeats of gradients over 0.3 × 10²¹ V/m² that passed our other checks, our DFT code's and VASP's sizes differed by over a quarter at 3 of 36 sites of Pd and 12 of 55 of Pt."], "caution": "Some of these results are doubtful; see the notes after them.", "values": {"sites": {"Pd": {"Vzz_1e21_V_per_m2": -2.23, "asymmetry": 0.07, "isotope": "105Pd", "quadrupole_coupling_size_MHz": 35.6, "highest_NQR_line_MHz": 10.7}, "Mo1": {"Vzz_1e21_V_per_m2": -7.2, "asymmetry": 0.19, "Vzz_axis": "at 83° to its shortest bond (to Mo)", "isotope": "95Mo", "quadrupole_coupling_size_MHz": 3.83, "highest_NQR_line_MHz": 1.14}, "Mo2": {"Vzz_1e21_V_per_m2": -7.49, "asymmetry": 0.39, "Vzz_axis": "at 84° to its shortest bond (to Mo)", "isotope": "95Mo", "quadrupole_coupling_size_MHz": 3.98, "highest_NQR_line_MHz": 1.16}, "Mo3": {"Vzz_1e21_V_per_m2": -5.91, "asymmetry": 0.58, "Vzz_axis": "along b", "isotope": "95Mo", "quadrupole_coupling_size_MHz": 3.14, "highest_NQR_line_MHz": 0.892}, "Te1": {"Vzz_1e21_V_per_m2": -11.9, "asymmetry": 0.38}, "Te2": {"Vzz_1e21_V_per_m2": 8.12, "asymmetry": 0.42}, "Te3": {"Vzz_1e21_V_per_m2": -13.3, "asymmetry": 0.39}}}, "structure": {"cell": {"a": 17.397, "b": 4.584, "c": 9.495, "beta": 122.13}, "sites": [["Pd", "2a", 0, 0, 0], ["Mo", "4c", 0.1447, 0.7737, 0.9104], ["Mo", "4c", 0.2011, 0.2707, 0.098], ["Mo", "4c", 0.1943, 0.272, 0.8145], ["Te", "4c", 0.0281, 0.2895, 0.79], ["Te", "4c", 0.1304, 0.7728, 0.6029], ["Te", "4c", 0.1578, 0.7576, 0.2249]], "relaxed_in": "r²SCAN+rVV10", "starting_structure": "a guess, made by putting other elements into another crystal's structure, and relaxing or resizing it with learned potentials"}, "ground_state": {"method": "r²SCAN+rVV10", "program": "our DFT code", "energy_above_hull_meV_per_atom": 16, "magnetic_order": "none"}, "notes_on_the_results": {"notes": ["By Löwdin's projections, Mo1's d orbitals hold 5.31 electrons, and dxy + dx²−y² − (dxz + dyz)/2 − dz² is −0.01, with z along the axis of Vzz; Mo2's d orbitals hold 5.30 electrons, and dxy + dx²−y² − (dxz + dyz)/2 − dz² is 0.00, with z along the axis of Vzz; Mo3's d orbitals hold 5.28 electrons, and dxy + dx²−y² − (dxz + dyz)/2 − dz² is +0.03, with z along the axis of Vzz. These counts move charge from anions to cations, so they compare only between sites with like neighbours, and to about 0.03 electron. A positive imbalance makes Vzz more positive, but uneven p orbitals, which aren't counted, often outweigh it.", "At Pd, Te1, Te2 and Te3, a coarser mesh of k-points may change the gradient by up to a quarter, or by 0.04 × 10²¹ V/m² where it is small."]}, "run_times": {"this_property": ["Our DFT code, r²SCAN+rVV10 single point with electric field gradients, 2 runs (13 atoms): 37 s (288 k-points) and 54 s (675 k-points) on 16 vCPUs (AMD EPYC).", "Our DFT code, r²SCAN+rVV10 single point (13 atoms, 288 k-points): 47 s on 16 vCPUs (AMD EPYC).", "Together these used 37 vCPU-minutes."]}}